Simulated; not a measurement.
{"formula": "Cd4ZnS5", "space_group": "R3m", "property": "point defect", "of": {"defect": "S on Cd's site", "site": ["Cd", "3a", 0, 0, 0.1963]}, "method": {"name": "HSE06 supercell at one k-point, with the atoms held where r²SCAN left them after a search in PBEsol, and corrected for its size", "program": "VASP 6.6.1, with our DFT code for the band gap and the permittivities, and pydefect 0.10.1 for the correction", "known_error": "This sort of defect wasn't checked systematically, but donors' levels deeper than 0.1 eV were 0.3 eV from measured ones on average, and anion vacancies' 0.5 eV."}, "notes": ["Only the nearest neighbours are listed, so longer bonds may be left out.", "The remaining notes are on the crystal's structure and ground state.", "The gap in r²SCAN is typically 20 to 30% too narrow, by our tests."], "caution": "Some of these results are doubtful; see the notes after them.", "structure": {"cell": {"a": 4.078, "c": 50.371}, "sites": [["Cd", "3a", 0, 0, 0], ["Cd", "3a", 0, 0, 0.1963], ["Cd", "3a", 0, 0, 0.4019], ["Cd", "3a", 0, 0, 0.5981], ["Zn", "3a", 0, 0, 0.7988], ["S", "3a", 0, 0, 0.0503], ["S", "3a", 0, 0, 0.2465], ["S", "3a", 0, 0, 0.4524], ["S", "3a", 0, 0, 0.6484], ["S", "3a", 0, 0, 0.8449]], "relaxed_in": "r²SCAN", "starting_structure": "a calculated one from the Alexandria database"}, "values": {"host_band_gap_eV": 2.2, "stable_charges": [2, 1, 0, -1, -2], "transition_levels": [{"charges": "+2/+1", "above_valence_band_eV": 0.11, "below_conduction_band_eV": 2.09}, {"charges": "+1/0", "above_valence_band_eV": 0.72, "below_conduction_band_eV": 1.47}, {"charges": "0/-1", "above_valence_band_eV": 1.82, "below_conduction_band_eV": 0.38}, {"charges": "-1/-2", "above_valence_band_eV": 2.02, "below_conduction_band_eV": 0.18}]}, "ground_state": {"method": "r²SCAN", "program": "our DFT code", "energy_above_hull_meV_per_atom": 24, "magnetic_order": "none"}, "notes_on_the_results": {"notes": ["Charges from +4 to −2 were calculated, in a supercell of 70 atoms whose images lie 10.8 Å apart. There, at one mean-value k-point, away from Γ, VASP relaxed 29 defect structures with PBEsol, and then, with r²SCAN, the best at each charge that the defect held. A relaxation stops, often at its first step in the second functional, once it is predicted to gain under 4 meV more in the first or 8 meV in the second, and that gain is counted. One that runs out of steps may have up to 50 meV left. The size correction (after Kumagai and Oba) uses a static permittivity of 8.9 to 9.4 by axis. Of three sites it is on the one that is lowest at a charge of +4, by 0.06 and 0.23 eV in PBEsol. Its other charges were started only there, and on another site its levels may differ. Of the four sites that Cd has, only three were calculated.", "VASP then ran HSE06 on five of the defect's structures and on the perfect cell, with the atoms held. Those are the states that were stable in r²SCAN or might become so, and the hybrid hasn't tested any other charge. The valence-band top is the perfect cell's highest level, moved by r²SCAN's step from its k-point to the true top, and the gap of 2.2 eV is HSE06's by our DFT code.", "As the Fermi level rises through the gap, the defect's charge goes from +2 to +1, then 0, then −1, then −2. (+2/+1) lies 0.11 eV above the valence-band top and 2.09 eV below the conduction-band bottom. (+1/0) lies 0.72 eV above the valence-band top and 1.47 eV below the conduction-band bottom. (0/−1) lies 1.82 eV above the valence-band top and 0.38 eV below the conduction-band bottom. (−1/−2) lies 2.02 eV above the valence-band top and 0.18 eV below the conduction-band bottom.", "Counting from the valence-band top, the study from r²SCAN's energies, in the same gap, has (+2/+1) at 0.21 eV; (+1/0) at 0.70 eV; (0/−1) at 1.72 eV; (−1/−2) at 1.96 eV.", "At a charge of +2, it has 3 S at 2.08 to 2.63 Å, where Cd had 4 S at 2.53 Å (of which 1 S is now 2.76 Å away). At a charge of +1, with one unpaired electron and 65% of the atoms' spin on two S, it has 2 S at 2.11 Å, where Cd had 4 S at 2.53 Å (of which 2 S are now 2.85 to 2.96 Å away), and lies 0.5 Å off the site. At a charge of 0, it has 3 S at 2.34 Å, where Cd had 4 S at 2.53 Å (of which 1 S is now 3.34 Å away), and lies 0.9 Å off the site. At a charge of −1, with one unpaired electron and 62% of the atoms' spin on one S, it has 1 S at 2.08 Å, where Cd had 4 S at 2.53 Å (of which 3 S are now 2.82 to 3.37 Å away), and lies 1.2 Å off the site. At a charge of −2, it has 1 S at 2.18 Å, where Cd had 4 S at 2.53 Å (of which 3 S are now 3.02 to 3.57 Å away), and lies 1.8 Å off the site, and one S atom has moved 1.2 Å away from the defect's site.", "That near the valence-band top, and at so high a charge, (+2/+1) may not lie in the gap at all, given the error of the correction for the cell's size. That near the conduction-band bottom, and at so high a charge, (−1/−2) may not lie in the gap at all, given the error of the correction for the cell's size.", "The charge −1 is stable by only 0.10 eV, which is within this method's error, so it may not be stable at all."]}, "run_times": {"this_property": ["Our DFT code, r²SCAN single point (10 atoms, 49 k-points): 5 s on 4 vCPUs (AMD EPYC 9R45).", "Our DFT code, HSE06 single point (10 atoms, 49 k-points): 45 s on 16 vCPUs (AMD EPYC).", "Our DFT code, r²SCAN single point with band energies (10 atoms, 100 k-points, bands at 4 k-points): 14 s on 4 vCPUs (Intel Xeon 6975P-C).", "Our DFT code, r²SCAN DFPT Γ-point phonons, permittivity and Born charges with their ground state (10 atoms, 100 k-points, further k-points of its own for the field's response): 55 s on 16 vCPUs (AMD EPYC).", "pydefect, finite-size charge corrections, 31 runs: 2 to 4 s each on 4 vCPUs, summing to 74 s.", "Its runs, timed or not, include those on the perfect crystal, and the semilocal search for the defect's structures."]}}